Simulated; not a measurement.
{"formula": "Ca12Au5N2", "space_group": "C2/m", "property": "Mössbauer parameters", "of": {"nucleus": "197Au"}, "method": {"name": "r²SCAN", "program": "dft", "known_error": "Those of linear gold(I) were 11 to 38% too small, and those of square-planar gold(III) up to 1.9 mm/s off, most of all where the measured one is near zero."}, "notes": ["Spin–orbit coupling is left out, which can move the gradients at and beside Au. In our tests it moved some heavy elements' by next to nothing, and Bi's in Bi₂Se₃ by over half.", "Where the asymmetry is near 1, the signs and Vzz's axis say little.", "The line was fitted to shifts from −1.47 to +2.45 mm/s, so one outside that range may be further off."], "caution": "Some of these results are doubtful; see the notes after them.", "values": {"sites": {"Au1": {"isomer_shift_mm_per_s": null, "quadrupole_splitting_mm_per_s": 1.49, "Vzz_1e21_V_per_m2": 12.5, "asymmetry": 0.9, "Vzz_axis": "at 39° to its shortest bond (to Ca)"}, "Au2": {"isomer_shift_mm_per_s": null, "quadrupole_splitting_mm_per_s": 0.32, "Vzz_1e21_V_per_m2": 2.79, "asymmetry": 0.74, "Vzz_axis": "along b"}, "Au3": {"isomer_shift_mm_per_s": null, "quadrupole_splitting_mm_per_s": -0.85, "Vzz_1e21_V_per_m2": -8.05, "asymmetry": 0.01, "Vzz_axis": "towards a neighbouring Ca"}}}, "structure": {"cell": {"a": 16.087, "b": 7.496, "c": 9.181, "beta": 106.77}, "sites": [["Ca", "4i", 0.0013, 0, 0.3243], ["Ca", "4i", 0.4997, 0, 0.6828], ["Ca", "8j", 0.1481, 0.2492, 0.0727], ["Ca", "8j", 0.1573, 0.2584, 0.5801], ["Au", "2a", 0, 0, 0], ["Au", "4i", 0.3062, 0, 0.1464], ["Au", "4i", 0.3076, 0, 0.6605], ["N", "4h", 0, 0.2458, 0.5]], "relaxed_in": "r²SCAN", "starting_structure": "a calculated one from the Alexandria database"}, "ground_state": {"method": "r²SCAN", "program": "dft", "energy_above_hull_meV_per_atom": 64, "magnetic_order": "none"}, "notes_on_the_results": {"notes": ["The parameters are for atoms at rest. Velocities are for the γ ray of 77.3 keV. The splitting has the sign of eQVzz, for the ground level's tabulated quadrupole moment Q of +547 mb (Stone, IAEA, INDC(NDS)-0833, 2021). A site's number counts its element's sites in the structure's order.", "At Au1 the isomer shift comes out as +8.31 mm/s.", "At Au2 the isomer shift comes out as +8.12 mm/s.", "At Au2, a coarser mesh of k-points changes the quadrupole splitting by 0.02 mm/s.", "At Au3 the isomer shift comes out as +7.98 mm/s.", "At Au3, a coarser mesh of k-points changes the quadrupole splitting by 0.06 mm/s.", "By Löwdin's projections in the DFT code, Au1's d orbitals hold 9.69 electrons, and dxy + dx²−y² − (dxz + dyz)/2 − dz² is +0.01, with z along the axis of Vzz; Au2's d orbitals hold 9.70 electrons, and dxy + dx²−y² − (dxz + dyz)/2 − dz² is −0.01, with z along the axis of Vzz; Au3's d orbitals hold 9.69 electrons, and dxy + dx²−y² − (dxz + dyz)/2 − dz² is 0.00, with z along the axis of Vzz. These counts move charge from anions to cations, so they compare only between sites with like neighbours, and to about 0.03 electron. A positive imbalance makes Vzz more positive, but uneven p orbitals, which aren't counted, often outweigh it.", "The isomer shift is against a source in Pt, from the density at the nucleus by a straight line that is fitted to the measured shifts of 12 sites. It misses those by nearly a fifth of their range, so the shift isn't given as a value."]}, "run_times": {"this_property": ["r²SCAN single point with electric field gradients (19 atoms, 392 k-points): 99 s on 16 vCPUs (Intel Xeon).", "r²SCAN single point with electric field gradients on a coarser k-mesh as a check (19 atoms, 200 k-points): 2.0 min on 4 vCPUs (Intel Xeon).", "r²SCAN single point (19 atoms, 200 k-points): 77 s on 16 vCPUs (Intel Xeon).", "Together these used 55 vCPU-minutes."]}}